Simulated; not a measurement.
{"material": "amorphous Ge₁₀P₅Se₇₈Te₇", "nominal_atomic_percent": {"Ge": 10.0, "P": 5.0, "Se": 78.0, "Te": 7.0}, "how_its_cells_were_made": "A learned potential (a NEP) cooled 6 melts of about 100 atoms (starting temperature 1200 K) at 0.7 K/ps, under 0.3 GPa, and another, PET-MAD, annealed them. VASP, in r²SCAN+rVV10 without spin, then relaxed each glass's atoms and volume at 0 K. The melts were cooled under a load, which was chosen to bring six trial glasses near their measured densities. So fast a quench leaves more disorder than a real glass has, and the composition may really crystallise or unmix.", "cell": "Number 4 of 6. One cell's values scatter about the glass's.", "atoms_in_the_cell": {"Ge": 10, "P": 6, "Se": 79, "Te": 7}, "structure": {"method": "A learned potential's quench, last relaxed in r²SCAN+rVV10 by our DFT code.", "cubic_cell_side_angstrom": 14.698, "positions_angstrom": {"Ge": [[7.17, 14.48, 12.02], [8.6, 11.46, 3.59], [14.0, 13.16, 14.0], [4.28, 12.72, 11.25], [10.63, 10.8, 6.55], [11.07, 14.14, 1.01], [1.06, 14.33, 11.36], [1.17, 11.85, 4.88], [11.07, 2.54, 2.47], [11.97, 5.81, 1.73]], "P": [[5.16, 2.01, 14.05], [0.17, 0.87, 5.18], [0.33, 3.48, 11.73], [11.48, 2.63, 8.74], [0.69, 5.67, 14.24], [11.93, 4.37, 13.17]], "Se": [[5.64, 12.25, 5.31], [8.82, 0.25, 0.81], [8.46, 11.19, 7.42], [11.27, 4.83, 8.29], [1.61, 1.12, 6.87], [9.75, 14.54, 8.26], [0.87, 3.3, 13.86], [14.12, 6.28, 6.24], [3.81, 3.15, 11.41], [11.34, 8.54, 6.47], [0.49, 10.38, 0.96], [4.63, 2.58, 5.98], [14.12, 12.44, 1.57], [11.51, 6.4, 14.11], [3.11, 14.54, 10.21], [6.86, 3.26, 5.36], [6.95, 2.11, 12.59], [7.49, 6.58, 13.86], [9.77, 5.63, 2.67], [10.4, 8.04, 8.62], [14.29, 1.55, 10.93], [2.67, 2.46, 2.95], [14.06, 13.04, 10.53], [9.64, 10.28, 11.34], [11.92, 14.02, 7.31], [1.95, 5.38, 1.42], [0.99, 0.88, 3.02], [8.69, 11.52, 1.19], [11.44, 9.08, 10.5], [11.68, 0.37, 3.13], [10.08, 12.54, 10.63], [1.47, 14.1, 13.66], [6.05, 2.65, 1.39], [11.04, 11.75, 1.01], [13.32, 2.24, 5.59], [12.47, 0.3, 13.99], [10.04, 4.39, 11.88], [2.49, 11.99, 6.83], [6.71, 14.44, 9.67], [2.59, 12.19, 2.95], [5.83, 10.04, 14.29], [3.56, 10.52, 14.0], [10.84, 11.88, 4.41], [13.04, 3.72, 1.84], [13.56, 5.48, 8.41], [14.06, 13.44, 5.06], [4.51, 11.01, 3.64], [1.97, 7.66, 2.1], [13.49, 9.47, 14.39], [5.93, 12.21, 9.61], [5.51, 13.29, 13.21], [2.07, 4.41, 10.54], [6.47, 8.69, 9.66], [13.46, 5.08, 11.52], [2.24, 6.86, 13.08], [7.57, 9.42, 4.06], [10.17, 3.91, 4.22], [0.83, 8.3, 11.82], [4.39, 4.11, 13.58], [7.34, 4.71, 7.13], [7.34, 13.43, 4.2], [4.15, 7.7, 2.98], [5.85, 7.76, 0.28], [4.78, 7.28, 8.67], [14.54, 9.86, 5.29], [9.65, 2.45, 0.54], [6.55, 5.63, 11.9], [13.66, 7.14, 2.72], [3.4, 5.93, 6.14], [13.66, 11.29, 12.56], [3.08, 10.73, 11.7], [3.55, 8.09, 5.21], [9.39, 13.69, 12.54], [12.22, 11.83, 7.99], [6.82, 3.13, 8.81], [9.84, 1.98, 7.28], [10.3, 2.33, 10.81], [3.15, 8.98, 8.46], [4.55, 3.2, 8.29]], "Te": [[7.15, 9.14, 6.72], [3.57, 14.28, 6.19], [1.24, 4.78, 5.36], [4.85, 1.01, 2.87], [12.69, 9.46, 3.58], [8.05, 6.75, 10.18], [1.02, 7.85, 9.31]]}}, "density": {"method": "The volume that VASP's r²SCAN+rVV10 gave after the learned potential's quench.", "known_error": "It was about 4% under the measured density in 32 chalcogenide glasses and films.", "g_per_cm3": 4.21}, "thermal_conductivity": {"method": "Calculated by the harmonic theory of Allen and Feldman, in r²SCAN+rVV10 without spin, by our plane-wave PAW DFT code. That relaxed the cell's atoms again at its volume, to 0.003 eV/Å, and found its force constants by perturbation theory, at 300 eV and Γ. They were interpolated to 4×4×4 wavevectors, with the long-ranged forces of the Born charges. A mode's diffusivity sums its couplings to the others by the heat flux, and we gave that sum's delta function a Gaussian's standard deviation of 0.36 meV, which is four spacings of the lower half of the modes. The modes have Bose–Einstein statistics, and the structure is frozen at every temperature. Anharmonicity, the long free paths of sound waves, any electrons' heat and a film's interfaces are left out.", "known_error": "It usually reads low, and it failed its check on changes. For about 35 chalcogenide glasses and films at room temperature, it gave a median of about 0.75 of the measured value, and 0.6 to 1.15 for eight in ten. Most bulk selenides read about 0.7, as did Ge₂Sb₂Te₅, the best-measured film, while one laboratory's films and two Te-rich glasses mostly read high. It followed the changes among bulk Ge–Ga–Se glasses, but among like tellurides it did worse than assuming none. Other temperatures are unchecked, and many such glasses soften or crystallise below 600 K.", "at_300_k_w_per_m_k": 0.126, "along_x_y_and_z_at_300_k_w_per_m_k": [0.132, 0.131, 0.113], "by_temperature_w_per_m_k": {"100 K": 0.116, "150 K": 0.122, "200 K": 0.124, "250 K": 0.125, "300 K": 0.126, "400 K": 0.126, "500 K": 0.127, "600 K": 0.127}}, "dielectric_response": {"method": "Perturbation theory in r²SCAN+rVV10 by our DFT code, on one shifted k-point, with the ions' part from the harmonic modes at Γ. One soft mode can dominate that part in a cell.", "known_error": "These weren't checked against measurements, and defect levels in a quenched cell's gap can inflate them. In 99 chalcogenide cells the electronic constant was a median 6% above that of a method in VASP, and the static one 9%.", "electronic_dielectric_constant": 7.51, "static_dielectric_constant": 10.2, "mean_born_charges_e": {"Ge": 2.38, "P": 1.66, "Se": -0.52, "Te": 1.09}}, "run_times": ["r²SCAN+rVV10 relaxation, perturbation theory with a field and Allen–Feldman sums in our DFT code (102 atoms): 1,184 s on 16 vCPUs (AMD EPYC)."]}